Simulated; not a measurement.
{"formula": "DyCd3", "space_group": "Cmcm", "property": "surface energy and work function", "of": {"face": "(0 0 1)", "termination": "DyCd3, with DyCd3 at 2.41 Å beneath it as cut"}, "method": {"name": "r²SCAN on a slab", "program": "our DFT code", "known_error": "In our r²SCAN tests, work functions were 0.2 eV too low on average and up to 0.7 (37 faces of 16 crystals), and five elements' mean surface energies within 21% of measurement; compounds' are untested."}, "notes": ["The surface stress is rough: in our test on one face of a metal, it went from 0.8 to 1.9 N/m with the mesh and the thickness.", "The cut breaks 15.7 Cd–Cd (2.99 to 3.15 Å) and 15.7 Dy–Cd (3.17 Å) bonds per nm², for the two new faces together.", "The slab is bare and stoichiometric. A learned potential (PET-OMat) chose its cut and starting positions, from which r²SCAN relaxed it. A reconstruction may have been missed, and no other thickness was tried.", "The remaining notes are on the crystal's structure and ground state.", "Dy is calculated as trivalent, with its 4f electrons held in the core, so their moment and levels are left out. Its PAW file is pslibrary's, regenerated with an added f projector that was set by agreement with VASP."], "values": {"surface_energy_J_per_m2": 0.92, "work_function_eV": 3.84, "tensile_surface_stress_averaged_over_directions_N_per_m": 1.8, "outer_atoms_move_out_from_slab_middle_A": {"Dy": -0.06, "Cd": 0.12}}, "structure": {"cell": {"a": 7.039, "b": 10.879, "c": 4.83}, "sites": [["Dy", "4c", 0, 0.1376, 0.25], ["Cd", "4c", 0, 0.6743, 0.25], ["Cd", "8g", 0.2157, 0.4067, 0.25]], "relaxed_in": "r²SCAN", "starting_structure": "a calculated one from the Materials Project", "slab": {"atoms": 24, "thickness_A": 14.5, "surface_cell": {"a": 6.48, "b": 6.48, "gamma": 114.2}}}, "ground_state": {"method": "r²SCAN", "program": "our DFT code", "energy_above_hull_meV_per_atom": 0, "magnetic_order_without_4f_moments": "none"}, "run_times": {"this_property": ["The learned potential PET-OMat, first guess at the structure, which DFT may not use (8 atoms): 8 s on 4 vCPUs (AMD EPYC).", "The learned potential PET-OMat, screening and relaxations of candidate slabs, 3 runs (at most 112 atoms): from 34 s (1 face) to 2.3 min (12 faces) on 16 vCPUs, summing to 3.7 min.", "Our DFT code, r²SCAN relaxation in a fixed cell, 4 runs (24 atoms, cell with vacuum): from 41 s (48 k-points, 4 steps) to 66 s (48 k-points, 6 steps) on 16 vCPUs, summing to 3.3 min.", "Our DFT code, r²SCAN single point, 7 runs: from 20 s (8 atoms, 1,188 k-points) to 62 s (24 atoms, 96 k-points, cell with vacuum) on 16 vCPUs, summing to 4.3 min.", "Together these used 3.0 vCPU-hours.", "These runs were for 4 cuts of its faces together."]}}